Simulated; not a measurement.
{"formula": "Hg7InS6Cl5", "space_group": "P-1", "property": "refractive index and optical absorption", "method": {"name": "r²SCAN+rVV10 by independent particles, moved to HSE06's gap, without excitons, local fields, phonons or spin–orbit coupling", "program": "dft", "known_error": "In our tests on 54 crystals with direct gaps over 1.2 eV, it missed the refractive index measured below the gap by 3% on average, while Abbe numbers were about a quarter too high, and absorption near the edge was often only half the measured."}, "notes": ["If p, d or f levels of Hg form a band edge, spin–orbit coupling mixes them, which can brighten a weak or forbidden transition, though not one that parity forbids, and can shrink the spread between polarisations.", "The onsets share the error of HSE06's gap. In our tests on 150 semiconductors to which it gave 1 to 4 eV, HSE06 missed the measured gap by 0.3 eV on average, and was up to about 1 eV too narrow in ionic ones.", "The remaining notes are on the crystal's structure and ground state.", "The gap in r²SCAN+rVV10 is typically 20 to 30% too narrow, by our tests."], "structure": {"cell": {"a": 7.41, "b": 10.382, "c": 13.747, "alpha": 108.74, "beta": 104.99, "gamma": 93.9}, "sites": [["Hg", "1a", 0, 0, 0], ["Hg", "1h", 0.5, 0.5, 0.5], ["Hg", "2i", 0.0277, 0.3893, 0.663], ["Hg", "2i", 0.2147, 0.368, 0.9444], ["Hg", "2i", 0.2887, 0.1239, 0.5617], ["Hg", "2i", 0.3125, 0.7139, 0.9404], ["Hg", "2i", 0.3703, 0.9571, 0.23], ["Hg", "2i", 0.3762, 0.4589, 0.2306], ["In", "2i", 0.1185, 0.8624, 0.6763], ["S", "2i", 0.0432, 0.4995, 0.8512], ["S", "2i", 0.1292, 0.2899, 0.5064], ["S", "2i", 0.1307, 0.8324, 0.0657], ["S", "2i", 0.3609, 0.6249, 0.3924], ["S", "2i", 0.3672, 0.2696, 0.0732], ["S", "2i", 0.396, 0.9311, 0.6015], ["Cl", "2i", 0.0261, 0.9215, 0.3282], ["Cl", "2i", 0.1372, 0.2059, 0.2489], ["Cl", "2i", 0.2611, 0.6454, 0.6687], ["Cl", "2i", 0.3226, 0.9748, 0.8674], ["Cl", "2i", 0.4829, 0.3191, 0.8301]], "relaxed_in": "r²SCAN+rVV10", "starting_structure": "a measured one from the Crystallography Open Database"}, "values": {"refractive_index_at_long_wavelengths": 2.33, "electronic_permittivity": 5.41, "refractive_index_at_589_nm": 2.45, "refractive_index_at_589_nm_by_polarisation": {"at 40° from b": 2.34, "at 54° from c": 2.48, "at 51° from c": 2.54}, "birefringence_at_long_wavelengths": 0.166, "birefringence_at_589_nm": 0.196, "abbe_number": null, "onset_of_direct_absorption_at_1_per_μm_eV": 2.97, "onset_above_band_gap_eV": 0.47, "onset_of_direct_absorption_at_10_per_μm_eV": 3.65, "direct_absorption_at_589_nm_per_μm": 0, "efficiency_of_an_ideal_solar_cell_0.5_μm_thick_by_direct_absorption_percent": 6.1}, "ground_state": {"method": "r²SCAN+rVV10", "program": "dft", "energy_above_hull_meV_per_atom": 0, "magnetic_order": "none"}, "notes_on_the_results": {"notes": ["Every transition is moved up by 0.64 eV, which makes the least direct gap 2.53 eV, as in HSE06. The band gap in HSE06 is 2.50 eV, and without phonons nothing is absorbed between the two.", "The transition across r²SCAN+rVV10's least direct gap, at Γ, is forbidden or nearly so: its Kane energy 2|p|²/m is under 0.01 eV. The first transition at that point whose mean Kane energy is 1 eV or more lies 0.97 eV higher.", "Direct absorption that is under 1 per μm, but can still matter in a thick piece, begins at the least direct gap of 2.53 eV.", "Some polarisation reaches 1 per μm at 2.67 eV, and at 3.39 eV all of them do, a spread of 0.73 eV. The first polarisation lies at 42° from a and the last at 35° from b, 90° apart.", "Up to 10 eV, the mean ε₂, smoothed by 0.1 eV, has a peak of 7.8 at 5.8 eV.", "The mean index rises by 0.1202 from 656 to 486 nm, for an Abbe number of 12.1, which doesn't count, since the crystal absorbs at or near those wavelengths.", "Sunlight (AM1.5G) offers 6.2 mA/cm² above the band gap of 2.50 eV, of which a film 500 nm thick on a mirror, with no reflection at its front, absorbs 3.0. With only the radiative loss of a perfect absorber with that gap, a film's efficiency would be 6.1%."]}, "run_times": {"this_property": ["HSE06 single point with band energies (38 atoms, 6 k-points, bands at 6 k-points): 76 s on 32 vCPUs (Intel Xeon).", "r²SCAN+rVV10 single point with independent-particle optics, 2 runs (38 atoms, 24 k-points): 55 s (1 k-point for the optics, 66 empty bands) and 19 min (173 empty bands, k·p interpolation between the k-points) on 16 vCPUs (AMD EPYC).", "Together these used 5.9 vCPU-hours."]}}